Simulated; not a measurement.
{"formula": "Y3Ni4Si4", "space_group": "Immm", "property": "plasma frequency and Fermi velocity", "method": {"name": "r²SCAN", "program": "The DFT code and BoltzTraP2 26.3.1", "known_error": "In our tests on 28 metals, its plasma frequencies missed the measured ones by 13% in the median and were mostly too high, most of all in the magnets Fe and FeSn, at 1.7 and 2.6 times the measured."}, "notes": ["BoltzTraP2 interpolated the bands from 1371 irreducible k-points. The sums over the Fermi surface are at 300 K, without spin–orbit coupling. The plasma frequency is Drude's, unscreened. All electrons are taken to have one mean free path λ, which isn't calculated. Correlations that make electrons heavier are left out."], "structure": {"cell": {"a": 3.973, "b": 3.99, "c": 22.926}, "sites": [["Y", "2a", 0, 0, 0], ["Y", "4j", 0.5, 0, 0.3512], ["Ni", "4i", 0, 0, 0.2492], ["Ni", "4j", 0.5, 0, 0.0987], ["Si", "4i", 0, 0, 0.4478], ["Si", "4j", 0.5, 0, 0.1983]], "relaxed_in": "r²SCAN", "starting_structure": "a calculated one from the Alexandria database"}, "values": {"plasma_frequency_eV": 3.99, "rms_fermi_velocity_1e5_m_per_s": 4.09, "resistivity_times_mean_free_path_1e-16_ohm_m2": 13.3, "lowest_plasma_frequency_eV": 3.34, "highest_plasma_frequency_eV": 4.34, "resistivity_times_mean_free_path_along_best_axis_1e-16_ohm_m2": 10.7, "resistivity_times_mean_free_path_along_worst_axis_1e-16_ohm_m2": 21.8}, "ground_state": {"method": "r²SCAN", "program": "dft", "energy_above_hull_meV_per_atom": 0, "magnetic_order": "none"}, "notes_on_the_results": {"notes": ["The plasma frequency is 4.34 eV along a, 4.20 along b and 3.34 along c, with a root mean square of 3.99. On their own k-mesh, these sums have 0.60 states per eV and atom at the Fermi level.", "The resistivity times λ is 10.7 × 10⁻¹⁶ Ω m² along a, 11.7 along b and 21.8 along c, with a harmonic mean of 13.3."]}, "run_times": {"this_property": ["r²SCAN single point with band energies, 8 runs (11 atoms, 240 k-points): from 11 s (bands at 86 k-points) to 29 s (bands at 320 k-points) on 16 vCPUs, summing to 2.6 min.", "BoltzTraP2, band interpolation and Boltzmann transport, 4 runs (11 atoms, 9 bands): from 3 s (86 irreducible k-points) to 14 s (1,371 irreducible k-points) on 4 vCPUs (AMD EPYC), summing to 27 s.", "Together these used 43 vCPU-minutes."]}}